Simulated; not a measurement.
{"formula": "K4CdAs2", "space_group": "R-3m", "property": "Seebeck coefficient against doping and temperature", "of": {"carriers": "holes"}, "method": {"name": "Boltzmann equation at a constant relaxation time, on HSE06's bands with spin–orbit coupling, as our own script fitted them to its levels and r²SCAN's", "program": "The DFT code and BoltzTraP2 26.3.1", "known_error": "In our only tests with gaps over 1 eV in r²SCAN, on three oxides and TiCoSb, whose gaps reach 2.2 eV, it fell short of all 14 measured coefficients, typically by a third. Our checks add no k-points between the lines that a note describes, so a value can occasionally be off by several times what they show, above all where many bands cross near an edge, as in a supercell."}, "notes": ["Each mass is that of one parabolic band with as many holes and the same conductivity or Seebeck coefficient.", "The values without an axis are for grains of all orientations side by side.", "While one sign of carrier conducts, the coefficient depends on how the relaxation time changes with energy, and not on its length. The second set of values has scattering in proportion to the density of states, which in doped crystals missed measurements by more, nearly always falling short, and sometimes had the wrong sign.", "Doping only moves the Fermi level in the static crystal's bands, which is crude at 10²¹ per cm³. Phonon drag and polarons are left out, and whether the crystal can be so doped or so heated isn't calculated."], "caution": "Some of these results are doubtful; see the notes after them.", "structure": {"cell": {"a": 5.74, "c": 27.667}, "sites": [["K", "6c", 0, 0, 0.208], ["K", "6c", 0, 0, 0.391], ["Cd", "3a", 0, 0, 0], ["As", "6c", 0, 0, 0.0895]], "relaxed_in": "r²SCAN+rVV10", "starting_structure": "a measured one from the Crystallography Open Database"}, "values": {"net_doping_per_cm3": [1e+18, 1e+19, 1e+20, 1e+21], "seebeck_coefficient_microvolt_per_K": {"300 K": [739, 540, 343, 150], "600 K": [785, 586, 388, 187], "900 K": [691, 603, 406, 204]}, "seebeck_coefficient_with_scattering_by_density_of_states_microvolt_per_K": {"300 K": [710, 512, 318, 158], "600 K": [814, 617, 420, 229], "900 K": [-612, 561, 444, 245]}, "seebeck_coefficient_by_axis_microvolt_per_K": {"a": {"300 K": [744, 546, 348, 157], "600 K": [790, 591, 393, 192], "900 K": [730, 606, 408, 206]}, "c": {"300 K": [705, 507, 308, 107], "600 K": [743, 545, 346, 141], "900 K": [363, 572, 379, 180]}}, "conductivity_over_relaxation_time_1e18_per_ohm_m_s": {"300 K": [0.0079, 0.079, 0.78, 6.6], "600 K": [0.0054, 0.054, 0.54, 4.9], "900 K": [0.0047, 0.044, 0.44, 4.1]}, "conductivity_over_relaxation_time_by_axis_1e18_per_ohm_m_s": {"a": {"300 K": [0.01, 0.1, 1.0, 8.7], "600 K": [0.0073, 0.073, 0.72, 6.7], "900 K": [0.0063, 0.06, 0.6, 5.7]}, "c": {"300 K": [0.0033, 0.033, 0.32, 2.4], "600 K": [0.0017, 0.017, 0.16, 1.3], "900 K": [0.0015, 0.011, 0.11, 0.96]}}, "undoped_seebeck_coefficient_microvolt_per_K": {"900 K": -637}, "undoped_seebeck_coefficient_with_scattering_by_density_of_states_microvolt_per_K": {"900 K": -658}, "undoped_seebeck_coefficient_by_axis_microvolt_per_K": {"a": {"900 K": -600}, "c": {"900 K": -698}}, "undoped_conductivity_over_relaxation_time_1e18_per_ohm_m_s": {"900 K": 0.0057}, "undoped_conductivity_over_relaxation_time_by_axis_1e18_per_ohm_m_s": {"a": {"900 K": 0.0052}, "c": {"900 K": 0.0065}}, "undoped_carriers_of_each_sign_per_cm3": {"900 K": 5.5e+16}, "fermi_level_below_the_valence_band_top_eV": {"300 K": [-0.17, -0.11, -0.05, 0.02], "600 K": [-0.38, -0.27, -0.15, -0.02], "900 K": [-0.61, -0.43, -0.25, -0.06]}, "conductivity_mass_in_electron_masses": {"300 K": [3.6, 3.6, 3.6, 4.2], "600 K": [5.2, 5.2, 5.3, 5.7], "900 K": [6.4, 6.4, 6.4, 6.9]}, "seebeck_mass_in_electron_masses": {"300 K": [6.7, 6.7, 6.6, 6.1], "600 K": [4.8, 4.8, 4.7, 4.3], "900 K": [3.7, 3.7, 3.6, 3.3]}, "highest_power_factor_over_relaxation_time_1e10_W_per_m_K2_s": {"300 K": 16, "600 K": 17, "900 K": 17}, "doping_at_that_power_factor_per_cm3": {"300 K": 7e+20, "600 K": 9e+20, "900 K": 1e+21}, "seebeck_coefficient_at_that_power_factor_microvolt_per_K": {"300 K": 182, "600 K": 194, "900 K": 204}, "gap_of_these_bands_eV": 1.28}, "ground_state": {"method": "r²SCAN+rVV10", "program": "dft", "energy_above_hull_meV_per_atom": 0, "magnetic_order": "none"}, "notes_on_the_results": {"notes": ["The bands are r²SCAN's, corrected by a fit to HSE06's own levels at 47 k-points. Near the edges the fit misses a point that is left out of it by about 1 meV, on average.", "The bands have a gap of 1.28 eV, against a gap of 1.02 eV in r²SCAN with spin–orbit coupling.", "Within 0.3 eV of their top, the valence bands have maxima at the zone-boundary point k = (0, 0.5, 1) (3 valleys), at Γ (one valley, 0.01 eV lower) and at Γ (one valley, 0.18 eV lower). Here k is in the reciprocal axes of the conventional cell. Valleys with a barrier of under 15 meV between them count as one. Where two bands cross, the interpolation can make the crossing look like a valley.", "The sums count the calculated bands' states within 1.2 eV of the band edges, with BoltzTraP2's limit on the Fermi function's argument (fd._FD_XMAX) set to 60. For the second set, our script finds the mean squared velocity at each energy in bins of 0.005 meV, on up to eight randomly shifted k-meshes.", "BoltzTraP2 interpolated the bands from 271 k-points that symmetry leaves distinct, and misses further points near the edges by about 1 meV. The crystal's lattice planes lie up to 9.2 Å apart, so each k-point near a band edge was put on a line of 16 across the zone, at right angles to those planes. As a check, the sums were repeated with lines of half as many, and with a Fourier series that is smoother from one line to the next, each time with other random shifts. That changes the given tables of Seebeck coefficients and conductivities by 2% or less, with a coefficient's size taken as at least 86 μV/K and at most 500.", "The undoped crystal's own electrons and holes change the coefficient by 10 μV/K or more up to 10¹⁸ per cm³ at 900 K, and the second set's often at heavier doping and lower temperature too. Those values hang on the gap, and on giving electrons and holes the same relaxation time.", "The undoped values hang on the gap, and the coefficient above all on the assumption that electrons and holes have the same relaxation time. At 900 K they hold only for a perfect crystal, since a real one's defects can outnumber so few carriers. At 300 and 600 K so few carriers cross the gap that they aren't given.", "The highest power factor is sought among the dopings of 10¹⁷ to 10²¹ per cm³ that give the coefficient the carriers' own sign, and leave the Fermi level within 0.5 eV of the gap. At 900 K it is still rising at one of those limits.", "The remaining notes are on the crystal's structure and ground state.", "At its size, the gap in r²SCAN+rVV10 is typically 20 to 40% too narrow, by our tests, and can be under half the real one."]}, "run_times": {"this_property": ["r²SCAN single point, 2 runs (7 atoms): 4 s (32 k-points) and 9 s (196 k-points) on 4 vCPUs (AMD EPYC).", "r²SCAN single point with band energies, 2 runs (7 atoms, 32 k-points): 7 s (bands at 19 k-points) and 9 s (bands at 40 k-points) on 4 vCPUs (AMD EPYC).", "r²SCAN+SOC single point with band energies, 3 runs (7 atoms, 32 k-points): from 10 s (bands at 22 k-points) to 17 s (bands at 85 k-points) on 16 vCPUs (AMD EPYC), summing to 38 s.", "r²SCAN+SOC single point with band energies, 2 runs (7 atoms, 32 k-points, bands at 4 k-points): 16 to 17 s each on 4 vCPUs (AMD EPYC).", "Gaussian-process model of a hybrid's correction to the bands, 3 runs: 1 s each on 4 vCPUs (Intel Xeon), summing to 3 s.", "HSE06+SOC single point with band energies, 2 runs (7 atoms, 16 k-points, light settings): 1.9 min (bands at 19 k-points) and 2.1 min (bands at 24 k-points) on 16 vCPUs (AMD EPYC).", "r²SCAN+SOC single point with band energies, 2 runs (7 atoms, 32 k-points, bands at 89 k-points): 41 to 42 s each on 16 vCPUs (Intel Xeon).", "BoltzTraP2, band interpolation and Boltzmann transport, 3 runs (7 atoms, 7 bands): from 12 s to 13 s (both of those: 271 irreducible k-points) on 4 vCPUs (AMD EPYC), summing to 37 s.", "BoltzTraP2, band interpolation and search for valleys (7 atoms, 7 bands, 99 irreducible k-points): 4 s on 4 vCPUs (AMD EPYC).", "Together these used 1.7 vCPU-hours."]}}